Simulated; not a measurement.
{"material": "amorphous Ta₉₀Ti₁₀ oxide", "nominal_atomic_percent": {"O": 71.01, "Ta": 26.09, "Ti": 2.9}, "how_its_cells_were_made": "The learned potential PET-MAD-S 1.6 cooled 6 melts of about 100 atoms (starting temperature 3700 to 4500 K) at 81 to 99 K/ps, with its pressure corrected to DFT's, to 45% of their starting temperature, and then to 300 K in a few ps. VASP, in r²SCAN+rVV10 without spin, then relaxed each glass's atoms and volume at 0 K. Springs kept the hot anions from pairing. So fast a quench leaves more disorder than a real glass has, and the composition may really crystallise or unmix.", "cell": "Number 3 of 6. One cell's values scatter about the glass's.", "atoms_in_the_cell": {"O": 71, "Ta": 26, "Ti": 3}, "structure": {"method": "A learned potential's quench, last relaxed in r²SCAN+rVV10 by our DFT code.", "cubic_cell_side_angstrom": 11.14, "positions_angstrom": {"O": [[10.88, 1.62, 2.52], [10.7, 7.17, 3.58], [9.16, 6.53, 8.85], [10.97, 8.01, 1.29], [9.01, 9.09, 4.48], [9.45, 4.06, 10.16], [6.66, 10.37, 5.1], [2.14, 6.51, 2.34], [7.75, 2.74, 1.52], [5.52, 2.43, 0.02], [5.15, 7.57, 1.53], [4.88, 0.52, 9.36], [10.95, 9.83, 8.85], [0.02, 8.25, 6.49], [8.29, 8.9, 7.09], [7.04, 9.84, 9.74], [9.02, 0.74, 10.6], [3.88, 4.46, 1.16], [11.13, 10.24, 3.36], [7.39, 5.47, 3.79], [1.77, 1.2, 3.8], [4.37, 1.7, 2.07], [5.2, 9.72, 7.11], [0.58, 7.32, 9.71], [4.06, 9.26, 4.13], [2.21, 8.63, 7.84], [4.28, 4.74, 6.26], [6.84, 3.06, 5.49], [1.93, 2.67, 1.77], [0.17, 2.46, 5.16], [0.23, 2.05, 10.07], [3.53, 6.36, 8.45], [6.58, 11.01, 1.03], [1.97, 6.81, 5.1], [9.56, 5.47, 1.59], [5.53, 4.32, 8.73], [0.39, 4.61, 3.02], [2.42, 1.08, 0.04], [0.4, 4.98, 5.85], [3.08, 6.6, 11.01], [6.97, 5.62, 6.6], [6.56, 7.84, 4.38], [0.55, 5.34, 0.15], [6.35, 7.27, 8.23], [4.36, 0.71, 5.06], [4.59, 7.19, 6.02], [8.94, 10.32, 1.86], [9.26, 3.95, 6.73], [4.66, 6.03, 3.43], [10.49, 10.84, 6.14], [7.43, 2.3, 9.15], [2.59, 10.57, 2.31], [3.46, 2.81, 9.74], [8.89, 0.67, 4.42], [1.93, 10.33, 5.62], [1.6, 2.73, 7.68], [2.71, 4.09, 4.22], [1.88, 0.15, 8.27], [10.09, 2.02, 7.87], [1.98, 9.18, 10.65], [6.44, 1.41, 3.62], [9.23, 6.41, 5.9], [9.26, 8.92, 10.73], [8.13, 7.86, 2.19], [0.23, 4.77, 8.41], [5.33, 1.92, 7.25], [6.79, 5.4, 1.49], [9.06, 3.74, 3.9], [7.65, 0.66, 6.78], [0.21, 10.72, 0.55], [4.27, 8.72, 9.75]], "Ta": [[1.86, 1.7, 9.26], [8.59, 10.37, 5.89], [3.51, 5.73, 4.86], [6.53, 6.94, 2.64], [5.36, 8.85, 5.36], [0.01, 3.44, 6.87], [2.59, 7.7, 9.57], [0.08, 9.09, 10.58], [9.39, 2.31, 9.54], [8.12, 7.04, 7.45], [5.57, 2.44, 9.07], [3.62, 2.72, 0.63], [8.2, 10.37, 0.08], [9.71, 8.87, 2.76], [8.07, 4.45, 5.41], [5.37, 9.93, 8.96], [0.94, 9.84, 7.27], [1.31, 0.64, 1.64], [10.69, 0.77, 4.23], [6.27, 1.53, 1.79], [0.33, 6.11, 1.8], [5.1, 5.84, 7.64], [8.25, 4.42, 2.28], [6.2, 1.26, 5.63], [0.03, 6.78, 5.37], [3.0, 10.92, 4.23]], "Ti": [[3.74, 6.29, 1.5], [10.6, 5.55, 9.72], [1.32, 3.2, 3.52]]}}, "density": {"method": "The volume that VASP's r²SCAN+rVV10 gave after the learned potential's quench.", "known_error": "It was 4% from the measured density (root mean square) in 45 oxide glasses and dense films.", "g_per_cm3": 7.19}, "thermal_conductivity": {"method": "Calculated by the harmonic theory of Allen and Feldman, in r²SCAN+rVV10 without spin, by our plane-wave PAW DFT code. That relaxed the cell's atoms again at its volume, to 0.003 eV/Å, and found its force constants by perturbation theory, at 500 eV and Γ. They were interpolated to 4×4×4 wavevectors, with the long-ranged forces of the Born charges. A mode's diffusivity sums its couplings to the others by the heat flux, and we gave that sum's delta function a Gaussian's standard deviation of 1.1 meV, which is four spacings of the lower half of the modes. The modes have Bose–Einstein statistics, and the structure is frozen at every temperature. Anharmonicity, the long free paths of sound waves, any electrons' heat and a film's interfaces are left out.", "known_error": "It usually reads low, and it failed its check on films. For about 55 bulk oxide glasses at room temperature, it gave a median 0.8 of the measured value, and 0.65 to 1.1 for eight in ten. About a quarter of those were measured as diffusivities, which we multiplied by our own heat capacities. For 19 oxide and nitride films the median was 0.8 too, but that range was 0.5 to 1.6, and it predicted the changes between one laboratory's films no better than assuming none. In–Zn and In–Ga–Zn oxides read 0.45 to 0.75, and no oxide of Hf or Zr could be checked. Other temperatures are nearly unchecked, and the cold values can be much lower still, as Si₃N₄'s was at 100 K.", "at_300_k_w_per_m_k": 0.671, "along_x_y_and_z_at_300_k_w_per_m_k": [0.67, 0.67, 0.671], "by_temperature_w_per_m_k": {"100 K": 0.351, "150 K": 0.473, "200 K": 0.56, "250 K": 0.623, "300 K": 0.671, "400 K": 0.733, "500 K": 0.77, "600 K": 0.794}}, "dielectric_response": {"method": "Perturbation theory in r²SCAN+rVV10 by our DFT code, on a shifted 2×2×2 mesh, with the ions' part from the harmonic modes at Γ. One soft mode can dominate that part in a cell.", "known_error": "These weren't themselves checked against measurements. In 356 oxide cells both constants were a median 2% above those of a method in VASP, whose static constant erred by about 25% against measured oxides. That one was 1.6 to 1.8 times too high for five of nine films with much La or Zr, and only 0.4 to 0.6 of the four highest measured constants, those of Nb₂O₅, SrTa₂O₆, LaLuO₃ and a bismuth borate.", "electronic_dielectric_constant": 4.36, "static_dielectric_constant": 21.2, "mean_born_charges_e": {"O": -2.53, "Ta": 6.3, "Ti": 5.29}}, "run_times": ["r²SCAN+rVV10 relaxation, perturbation theory with a field and Allen–Feldman sums in our DFT code (100 atoms): 564 s on 16 vCPUs (AMD EPYC)."]}